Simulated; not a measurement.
{"formula": "NpSe4Br6", "space_group": "P-1", "property": "Mössbauer parameters", "of": {"nucleus": "237Np"}, "method": {"name": "r²SCAN+rVV10", "program": "dft", "known_error": "In our tests its isomer shifts missed 6 measured ones by 6 mm/s on average, of a range of 92."}, "notes": ["The parameters are for atoms at rest. They are calculated with harder PAW data than usual. Velocities are for the γ ray of 59.54 keV. The coupling is eQVzz, for the ground level's tabulated quadrupole moment Q of +3886 mb (Stone, IAEA, INDC(NDS)-0833, 2021).", "The isomer shift is against NpAl₂, from the density at the nucleus by a straight line that is fitted to the measured shifts of 6 sites. So few sites, of which only one is in a metal, make the known error itself unsure. The one of Np(VI) was missed by 16 mm/s when it was left out of the fit. We haven't compared this nucleus's calculated couplings with measured ones.", "Spin–orbit coupling is left out, which can move the gradients at and beside Np. In our tests it moved some heavy elements' by next to nothing, and Bi's in Bi₂Se₃ by over half.", "The gradients are those of the magnetic state, whose order, uneven filling of the orbitals or slight distortion can give a site a gradient or an asymmetry that the structure's symmetry forbids.", "The remaining notes are on the crystal's structure and ground state.", "A partly filled 5f shell has several states in r²SCAN, and a calculation can end in one that is up to 0.1 eV per atom above the lowest, with another gap and another ranking of the magnetic orders.", "The ground state's moments on neptunium are the spins alone, without the orbital moments that spin–orbit coupling brings. The real moments on neptunium, and their order, may be quite different, or they may vanish.", "r²SCAN puts the filled 5f levels of neptunium too high and the empty ones too low, so the real gap may be much wider than r²SCAN's, as it was by 1.5 to 2 eV in our tests of three dioxides.", "r²SCAN+rVV10 can choose the wrong magnetic order, or give one to a crystal that really has none."], "caution": "The crystal's structure or ground state is in some doubt; see the notes after the results.", "values": {"sites": {"Np": {"isomer_shift_mm_per_s": -3, "quadrupole_coupling_mm_per_s": null}}}, "structure": {"cell": {"a": 7.002, "b": 6.764, "c": 7.704, "alpha": 99.78, "beta": 92.98, "gamma": 99.96}, "sites": [["Np", "1a", 0, 0, 0], ["Se", "2i", 0.2878, 0.37, 0.5289], ["Se", "2i", 0.4584, 0.6978, 0.6395], ["Br", "2i", 0.0659, 0.6344, 0.8122], ["Br", "2i", 0.1758, 0.9238, 0.3107], ["Br", "2i", 0.3511, 0.1939, 0.9223]], "relaxed_in": "r²SCAN+rVV10", "starting_structure": "a guess, made by putting other elements into another crystal's structure, and relaxing or resizing it with learned potentials"}, "ground_state": {"method": "r²SCAN+rVV10", "program": "dft", "energy_above_hull_meV_per_atom": 0, "magnetic_order": "ferromagnetic", "kind_of_order_is_decided_in_this_method": false}, "notes_on_the_results": {"notes": ["At Np the calculation gives a quadrupole coupling eQVzz of −16.49 mm/s, from Vzz = −8.43 towards a neighbouring Br and η = 0.57, with Vzz in 10²¹ V/m².", "No quadrupole coupling is given as a value, since the f shell may be partly filled, and this calculation can't be relied on for which of its orbitals are filled.", "No hyperfine field is given, since at Np it usually comes mostly from the 5f electrons' orbital moment, which needs spin–orbit coupling.", "The remaining notes are on the crystal's structure and ground state.", "The crystal's relaxation moved far from the starting structure.", "The magnetic order is undecided, since the lowest states are too close to rank with confidence.", "The gap depends on the order: in r²SCAN+rVV10 and on the same k-points, another state, with opposed spins and no net moment, has a gap that is 0.14 eV wider."]}, "run_times": {"this_property": ["r²SCAN+rVV10 single point with electric field gradients (11 atoms, 120 k-points, spin-polarised, 800 eV cutoff): 8.0 min on 16 vCPUs (Intel Xeon)."]}}